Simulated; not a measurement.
{"step": "Si–Si + H₂O → Si–OH + H–Si", "site": "a vacancy of O", "place": "3.0 Å into the amorphous SiO₂ from interface 1, the Ga face, (0001), of GaN under SiO₂", "stack": "SiO₂ on the polar faces of GaN", "series": ["the reactions of one O vacancy (at O263, a vacancy of O) in a stack of SiO₂ on the polar faces of GaN, by the reagent", "the step Si–Si + H₂O → Si–OH + H–Si, at the O vacancy of amorphous SiO₂ in a stack of SiO₂ on the polar faces of GaN, by its depth at interface 1, the Ga face, (0001), of GaN under SiO₂"], "model": "The clean cell has 266 atoms and is 11.5 × 11.5 Å in the plane. It repeats 12 Å of GaN and 13 Å of amorphous SiO₂, with no vacuum. In the plane the GaN has r²SCAN's lattice constant (a = 3.184 Å). The film is one small, fully bonded network of about 2.3 g/cm³, which stands in for the glass. Interface 1 has 12 Ga–O bonds to the film. Interface 2 has seven N–Si and four N–Ga bonds to the film, with four Ga atoms in the film beside it. Both faces' bonding was chosen by counting electrons, to fill every bond and to offset the crystal's polarisation. The cell has one threefold Ga atom and three threefold O atoms. The cell is one of 48 networks that were annealed by switching bonds under a model of springs, with six H atoms on chosen sorts of site. The learned potential PET-MAD relaxed the lowest, and r²SCAN chose among eight for a low energy, a clean gap, a small field in the channel and a usual density. The cell was aged until 47 anneals and pushes with PET-MAD proposed nothing that r²SCAN put 0.01 eV lower. r²SCAN then relaxed its atoms and its period. A real interface has many local structures, and this is only one.", "method": "Plane-wave PAW DFT in our DFT code, with waves that fade out about a cutoff of 510 eV and end at 561, the one k-point (¼, ¼, ¼) and 0.01 eV of Gaussian smearing. A model of springs sketched routes for this step, with its possible partners and the sides from which they meet. A learned potential followed those, and proposed 4 routes. The meta-GGA r²SCAN took a single point at each one's top, and relaxed the ends of the lowest 2, with all atoms free in a fixed lattice. It ran a climbing-image nudged elastic band of five inner images on 1 of them. The screened hybrid HSE06 then relaxed that route's ends and band again. The values in the double range-separated hybrid HISS are single points on HSE06's structures. The values in r²SCAN+rVV10 and the GGA RPBE are single points on r²SCAN's structures. The periodic images of each stage's fitted dipole are removed by this study's own model of layered dielectrics. Every functional's start, top and end were solved with a search for lower electronic states. This is one step at one site of one model, and another mechanism can be lower. The energies have no vibrations, tunnelling or temperature.", "known_errors": "Against 10 measured activation energies of H₂'s reaction with dangling bonds and of the H's loss, with zero-point terms, HSE06 was 0.35 eV off on average (16% of their size). That missed our marks, but beat predicting no change between like cases. The others' mean misses were: HISS 0.36 eV (17%), r²SCAN 0.39 eV (18%). At the Si and Ge of a channel, its barriers counted from H₂ in the gas were on average 0.33 eV too low (21%), and its energies to free an H atom 0.48 eV too high (18%). Some of the measured barriers count from H₂ dissolved in the oxide, which could move that first error by 0.1 eV (6%) either way. Those are all in Si, SiGe, SiC or SiO₂, and no other material's, passivant's or step's energy was checked. In 162 cases drawn at random, a wider search from another seed found a top over 0.1 eV lower in r²SCAN for 11, by up to 1.05 eV (65% of its barrier). In 124 cases, VASP's r²SCAN barrier on the same structures differed by 0.01 eV on average (0.9%). A site alone was relaxed once from the clean stack's structure, with no search for lower forms. ", "notes": ["In HSE06 and r²SCAN an atom over 5 Å away moves by over 0.4 Å between the ends, so the energies may include a change in the stack itself."], "conventions": "The reaction energy is the end's less the start's. Each is this route's own local minimum, with the reactants or the products side by side, and their lowest form can lie well under it. Atoms keep their numbers in the clean stack, but for added ones and the site's own H, which follow those, and z runs across the layers. Each near atom is given in one periodic image, so a bond may cross the cell's edge. An IAO charge is an atom's charge in our DFT code's intrinsic atomic orbitals.", "bonds_in_HSE06": {"broken": ["Ga137–O151", "Si178–Si181", "O267–H269"], "formed": ["Ga136–O153", "Si178–O267", "Si181–H269"]}, "barrier_eV": {"HSE06": 1.1, "HISS": 1.2, "r²SCAN": 1.0, "r²SCAN+rVV10": 1.01, "RPBE": 0.98}, "reverse_barrier_eV": {"HSE06": 1.79, "HISS": 1.89, "r²SCAN": 1.81, "r²SCAN+rVV10": 1.8, "RPBE": 1.84}, "reaction_energy_eV": {"HSE06": -0.69, "HISS": -0.7, "r²SCAN": -0.81, "r²SCAN+rVV10": -0.8, "RPBE": -0.86}, "eV over the neutral site alone and H₂O in the gas": {"start": {"HSE06": -0.52, "HISS": -0.7, "r²SCAN": -0.76, "r²SCAN+rVV10": -0.99, "RPBE": 0.28}, "top": {"HSE06": 0.58, "HISS": 0.5, "r²SCAN": 0.24, "r²SCAN+rVV10": 0.02, "RPBE": 1.26}, "end": {"HSE06": -1.21, "HISS": -1.39, "r²SCAN": -1.57, "r²SCAN+rVV10": -1.79, "RPBE": -0.58}}, "agreement_of_the_functionals": {"spread_of_the_barrier": "0.22 eV, or 20% of HSE06's barrier", "all_give_the_reaction_energy_one_sign": true}, "paths": {"HSE06": {"distance_along_it_angstrom": [0.0, 1.54, 3.18, 4.08, 5.5, 7.31, 8.96], "uncorrected_energy_eV": [0.0, 0.18, 0.65, 1.11, -0.12, -0.55, -0.69], "lengths_angstrom": {"Ga136–O153": [2.94, 3.08, 3.1, 3.01, 2.97, 2.74, 2.07], "Ga137–O151": [2.05, 2.03, 2.05, 2.07, 2.09, 2.21, 2.63], "Si178–Si181": [2.41, 2.41, 2.5, 2.75, 3.11, 3.58, 3.86], "Si178–O267": [2.6, 2.6, 2.9, 2.72, 2.21, 1.8, 1.78], "Si181–H269": [3.26, 2.62, 2.22, 1.81, 1.54, 1.46, 1.46], "O267–H269": [0.98, 0.96, 0.96, 1.28, 2.16, 2.18, 2.19]}}, "r²SCAN": {"distance_along_it_angstrom": [0.0, 1.45, 3.17, 4.02, 5.48, 7.05, 8.77], "uncorrected_energy_eV": [0.0, 0.17, 0.67, 1.0, -0.24, -0.63, -0.81], "lengths_angstrom": {"Ga136–O153": [2.9, 3.06, 3.07, 3.0, 2.95, 2.72, 2.08], "Ga137–O151": [2.05, 2.03, 2.05, 2.08, 2.1, 2.19, 2.56], "Si178–Si181": [2.41, 2.41, 2.51, 2.74, 3.12, 3.5, 3.86], "Si178–O267": [2.6, 2.59, 2.88, 2.73, 2.24, 1.83, 1.78], "Si181–H269": [3.27, 2.67, 2.18, 1.83, 1.54, 1.46, 1.46], "O267–H269": [0.98, 0.96, 0.97, 1.27, 2.17, 2.17, 2.2]}}}, "hydrogen's_vibrations_in_r²SCAN": {"moving_atoms_with_all_others_held": ["H269"], "harmonic_modes_per_cm": {"start": [905, 1038, 3263], "top": ["927i", 1032, 1623], "end": [882, 985, 2345]}, "zero_point_energy_to_add_eV": {"barrier": {"H": -0.158, "D": -0.112}, "reverse_barrier": {"H": -0.097, "D": -0.068}, "reaction_energy": {"H": -0.062, "D": -0.044}}}, "rates": {"about": "Estimates as (kT/h) exp(−barrier/kT), with any zero-point term above, and with no entropy or tunnelling. They are for atoms that already lie as at that end, so the supply of a reactant isn't in them. A barrier under 0.15 eV has none, nor has a path with no top between its ends, or an end that is held or that lies over a dip. The isotope ratio is from the harmonic partition functions of the modes above. An error of 0.1 eV is a factor of 18 at 125 °C, and of 6 at 400 °C.", "forward at 125 °C": {"log10_per_second": {"HSE06": 1.0, "HISS": -0.3, "r²SCAN": 2.3, "r²SCAN+rVV10": 2.1, "RPBE": 2.5}, "spread_in_decades": 2.8, "rate_over_that_with_D_for_every_moving_H": 4.1}, "forward at 400 °C": {"log10_per_second": {"HSE06": 6.1, "HISS": 5.3, "r²SCAN": 6.8, "r²SCAN+rVV10": 6.8, "RPBE": 7.0}, "spread_in_decades": 1.7, "rate_over_that_with_D_for_every_moving_H": 2.4}, "reverse at 125 °C": {"log10_per_second": {"HSE06": -8.5, "HISS": -9.8, "r²SCAN": -8.8, "r²SCAN+rVV10": -8.6, "RPBE": -9.1}, "spread_in_decades": 1.3, "rate_over_that_with_D_for_every_moving_H": 2.4}, "reverse at 400 °C": {"log10_per_second": {"HSE06": 0.5, "HISS": -0.3, "r²SCAN": 0.3, "r²SCAN+rVV10": 0.4, "RPBE": 0.1}, "spread_in_decades": 0.8, "rate_over_that_with_D_for_every_moving_H": 1.8}}, "electrons_in_HSE06": {"gap of GaN, eV": 3.21, "start": {"iao_charges": {"O267": -0.63, "H268": 0.37, "H269": 0.41, "Si181": 1.36, "Si178": 1.4}, "localised orbitals over the valence edge of GaN": [{"eV": 0.18, "spin": "both", "filling": 1.0, "largest_shares": {"Si181": 0.24, "Si178": 0.21, "O219": 0.08, "O154": 0.07}}]}, "top": {"iao_charges": {"O267": -0.71, "H268": 0.36, "H269": 0.11, "Si181": 1.52, "Si178": 1.58}, "localised orbitals over the valence edge of GaN": [{"eV": 0.02, "spin": "both", "filling": 1.0, "largest_shares": {"O267": 0.17, "H269": 0.15, "N132": 0.11, "Si181": 0.09}}]}, "end": {"iao_charges": {"O267": -0.73, "H268": 0.4, "H269": -0.23, "Si181": 1.6, "Si178": 1.81}}}, "ends_in_HSE06": {"start": [{"atom": "O267", "bonds_angstrom": {"H269": 0.981, "H268": 1.038, "Ga144": 1.885}, "bond_angles_degrees": [101.3, 111.4, 112.8]}, {"atom": "H268", "bonds_angstrom": {"O267": 1.038}}, {"atom": "H269", "bonds_angstrom": {"O267": 0.981}}, {"atom": "Si181", "bonds_angstrom": {"O264": 1.616, "O245": 1.644, "O265": 1.655, "Si178": 2.408}, "bond_angles_degrees": [101.9, 105.8, 108.1, 108.5, 112.3, 119.8]}, {"atom": "Si178", "bonds_angstrom": {"O223": 1.625, "O154": 1.629, "O219": 1.644, "Si181": 2.408}, "bond_angles_degrees": [102.9, 103.2, 104.4, 107.5, 115.9, 121.0]}], "end": [{"atom": "O267", "bonds_angstrom": {"H268": 0.972, "Si178": 1.775, "Ga144": 2.035}, "bond_angles_degrees": [106.6, 118.1, 132.1]}, {"atom": "H268", "bonds_angstrom": {"O267": 0.972}}, {"atom": "H269", "bonds_angstrom": {"Si181": 1.46}}, {"atom": "Si181", "bonds_angstrom": {"H269": 1.46, "O264": 1.602, "O265": 1.626, "O245": 1.626}, "bond_angles_degrees": [102.4, 103.2, 109.3, 112.0, 112.8, 116.7]}, {"atom": "Si178", "bonds_angstrom": {"O154": 1.593, "O219": 1.593, "O223": 1.629, "O267": 1.775}, "bond_angles_degrees": [96.0, 99.3, 102.7, 109.0, 124.9, 127.0]}]}, "near_atoms_in_HSE06_angstrom": {"start": {"H269": [1.26, -1.92, -0.74], "O267": [0.89, -1.07, -1.07], "H268": [1.55, -0.28, -0.99], "Si178": [-1.03, -0.83, 0.66], "Si181": [0.86, 0.37, 1.55], "O154": [-1.73, -0.38, -0.74], "O245": [1.08, 1.95, 1.16], "O265": [2.29, -0.39, 1.21], "O219": [-0.55, -2.4, 0.75], "O261": [2.56, 0.75, -1.01], "O223": [-2.16, -0.72, 1.82], "Ga144": [0.6, -1.13, -2.93], "O264": [0.6, 0.26, 3.14], "Ga137": [-0.19, 2.07, -2.76], "Si204": [3.43, -0.14, 0.06], "O151": [0.86, 3.02, -1.27], "Si191": [0.85, 3.31, 0.35], "Ga142": [-2.38, -0.39, -2.46], "N132": [1.03, 0.7, -3.39], "N126": [-1.16, -1.63, -3.38], "Si197": [0.29, -3.77, 0.74], "O266": [-0.58, 3.88, 0.84], "H155": [-1.87, -3.39, -1.16], "O241": [3.85, -1.49, -0.75], "Ga139": [2.83, 1.17, -2.76], "O229": [1.16, -3.8, -0.66], "N131": [1.99, -2.42, -3.3], "Si203": [-3.15, -0.83, 3.06], "Si190": [0.81, 0.81, 4.64], "Ga147": [3.74, -1.83, -2.57], "Ga143": [1.39, -4.14, -2.5], "O153": [-4.79, 0.94, -1.06], "Ga136": [-3.42, 2.7, -2.98], "O231": [2.34, 1.3, 4.77]}, "top, those over 0.1 Å from the start": {"H269": [0.0, 0.0, 0.0], "O267": [0.31, 0.13, -1.23], "H268": [1.26, 0.49, -1.12], "Si178": [-1.28, -1.06, 0.63], "O154": [-2.14, -0.72, -0.67], "O265": [2.23, -0.39, 1.11], "O219": [-0.45, -2.43, 0.66], "O261": [2.65, 0.86, -1.08], "O223": [-2.11, -0.87, 1.97], "Ga144": [0.6, -0.98, -2.81], "O264": [0.51, 0.2, 3.08], "N132": [1.12, 0.75, -3.52], "H155": [-1.81, -3.49, -1.15], "Ga139": [2.89, 1.19, -2.85], "O229": [1.18, -4.06, -0.63], "N131": [1.94, -2.35, -3.18], "Si203": [-3.2, -0.91, 3.14], "O231": [2.3, 1.21, 4.69]}, "end, those over 0.1 Å from the start": {"H269": [0.24, 0.64, 0.89], "O267": [-0.14, -0.66, -0.83], "H268": [0.61, -0.21, -0.42], "Si178": [-1.42, -1.3, 0.22], "Si181": [1.43, 0.84, 1.71], "O154": [-2.6, -1.15, -0.83], "O245": [1.83, 2.38, 1.41], "O265": [2.63, -0.19, 1.34], "O219": [-0.71, -2.65, 0.69], "O261": [2.49, 0.67, -0.99], "O223": [-1.88, -0.63, 1.64], "Ga144": [0.45, -1.16, -2.72], "O264": [0.89, 0.51, 3.19], "Ga137": [-0.38, 1.92, -2.91], "Si204": [3.51, -0.15, -0.04], "O151": [1.09, 3.16, -1.12], "Si191": [1.16, 3.53, 0.46], "Ga142": [-2.59, -0.56, -2.58], "N132": [0.92, 0.6, -3.35], "N126": [-1.25, -1.74, -3.36], "Si197": [0.33, -3.9, 0.72], "O266": [-0.33, 3.77, 1.05], "H155": [-1.84, -3.72, -1.18], "Ga139": [2.71, 1.11, -2.73], "O229": [1.15, -3.97, -0.66], "N131": [1.84, -2.43, -3.17], "Si203": [-2.85, -0.73, 2.94], "Si190": [1.07, 0.92, 4.74], "Ga147": [3.64, -1.89, -2.54], "Ga143": [1.31, -4.23, -2.48], "O153": [-4.52, 1.36, -1.28], "Ga136": [-3.63, 2.52, -2.74], "O231": [2.61, 1.34, 4.86]}}, "run_times": ["r²SCAN relaxation in our DFT code (266 atoms): 59 s on 16 vCPUs (AMD EPYC).", "r²SCAN single point with a search for lower states in our DFT code, 5 runs (265 to 268 atoms): 203 to 399 s each on 16 vCPUs (AMD EPYC, Intel Xeon).", "sketches of the reaction's routes from a model of springs: 7 s on 2 vCPUs (AMD EPYC).", "searches for saddles and their ends with a learned potential, and not DFT (268 atoms): 142 s on one shared H100.", "r²SCAN single point in our DFT code, 4 runs (268 atoms): 72 to 96 s each on 16 vCPUs (AMD EPYC, AMD EPYC 9755, Intel Xeon).", "r²SCAN relaxation of a reaction's end in our DFT code, 5 runs (265 to 268 atoms): 118 to 492 s each on 16 vCPUs (AMD EPYC, AMD EPYC 9755, Intel Xeon).", "r²SCAN elastic band in our DFT code (268 atoms): 2,548 s on 16 vCPUs (AMD EPYC).", "HSE06 relaxation in our DFT code (266 atoms): 371 s on 16 vCPUs (AMD EPYC).", "HSE06 single point with a search for lower states in our DFT code (266 atoms): 41 s on one H200.", "HSE06 relaxation of a reaction's end in our DFT code, 2 runs (268 atoms): 503 to 738 s each on 16 vCPUs (AMD EPYC 9755, Intel Xeon).", "HSE06 elastic band in our DFT code (268 atoms): 6,194 s on 32 vCPUs (Intel Xeon).", "HSE06 single point with a search for lower states in our DFT code, 4 runs (265 to 268 atoms): 39 to 41 s each on one H100.", "HSE06 relaxation of a reaction's end in our DFT code (265 atoms): 17 s on one H100.", "HISS single point with a search for lower states in our DFT code, 4 runs (265 to 268 atoms): 54 to 57 s each on one H100.", "HISS single point with a search for lower states in our DFT code (266 atoms): 93 s on one H200.", "RPBE single point with a search for lower states in our DFT code, 5 runs (265 to 268 atoms): 164 to 366 s each on 16 vCPUs (AMD EPYC, AMD EPYC 9755, Intel Xeon).", "r²SCAN+rVV10 single point with a search for lower states in our DFT code, 5 runs (265 to 268 atoms): 204 to 303 s each on 16 vCPUs (AMD EPYC, AMD EPYC 9755, Intel Xeon).", "r²SCAN displacements of hydrogen in our DFT code, 3 runs (268 atoms): 209 to 473 s each on 16 vCPUs (AMD EPYC, Intel Xeon)."]}